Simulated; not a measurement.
{"formula": "CaNiAs2", "space_group": "I4/mmm", "property": "Bader charges", "method": {"name": "r²SCAN, with Bader's analysis of the density", "program": "our DFT code", "known_error": "In our tests on over 100 crystals, our DFT code's and VASP's mean charges of an element differed by 0.01 e in the median, and by about 0.3 e at most, in perchlorates, where our DFT code's match a calculation with all the electrons."}, "notes": ["Sites are numbered by element in the order of the structure's list, and are given only where an element's atoms differ by 0.05 e or more.", "A Bader charge is not an oxidation state: in a salt it's usually smaller, and in an alloy it also counts how the atoms share the space.", "Our own script averages the atoms' charges, and gives any maximum of the density on a bond between two like atoms of a non-metal or metalloid to those atoms.", "Electrons between the atoms, as in an electride, count as an atom's unless the density has a maximum there."], "values": {"mean_charges_e": {"Ca": 1.41, "Ni": -0.01, "As": -0.7}, "charges_of_unlike_sites_e": {"As1": -0.65, "As2": -0.74}, "mean_basin_volumes_Å3": {"Ca": 13.4, "Ni": 13.0, "As": 25.1}}, "structure": {"cell": {"a": 3.958, "c": 19.578}, "sites": [["Ca", "4e", 0, 0, 0.118], ["Ni", "4d", 0, 0.5, 0.25], ["As", "4c", 0, 0.5, 0], ["As", "4e", 0, 0, 0.313]], "relaxed_in": "r²SCAN", "starting_structure": "a calculated one from the Alexandria database"}, "ground_state": {"method": "r²SCAN", "program": "our DFT code", "energy_above_hull_meV_per_atom": 49, "magnetic_order": "none"}, "notes_on_the_results": {"notes": ["The remaining notes are on the crystal's structure and ground state.", "Another structure of this formula, one from Alexandria in space group Cmcm, lies 11 meV per atom below the crystal."]}, "run_times": {"this_property": ["Our DFT code, r²SCAN single point with Bader charges (8 atoms, 675 k-points): 27 s on 4 vCPUs (Intel Xeon)."]}}